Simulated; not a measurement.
{"formula": "MoRhPd4", "space_group": "P2/m", "property": "relaxed structure and formation energy", "method": {"name": "r²SCAN", "program": "dft", "known_error": "On alloys and other crystals with few anions or none in our tests, it missed measured formation enthalpies by 0.05 eV per atom and volumes by 1.5% on average. Its competing phases and elements may have used any of our builds. Put on one zero, their energies agreed within 0.13 meV per atom in nine of ten, but about one magnetic run in fifty ended in another state."}, "notes": ["A learned potential took the relaxation's first steps, and DFT finished it. No distortion of lower symmetry was looked for, except any that an order of spins or orbitals brings, so the crystal may be unstable against one.", "The hull is built from a list of measured and predicted phases of these elements, in the same method. Most of those were relaxed by a learned potential and then loosely by DFT, which in a few left the potential's cell as it was.", "In our tests the cohesive energies of 22 transition metals missed by 0.4 eV per atom on average, and a compound carries its elements' errors in proportion.", "The states at the Fermi level are averaged over about 0.1 eV.", "A label such as Pd1 counts that element's sites, in the structure's order.", "The formation energy is relative to bcc Mo, fcc Rh and fcc Pd (ferromagnetic in r²SCAN, unlike the real metal; the moments lower that metal by about 10 meV per Pd atom).", "Our list of phases has no other structure of this formula, so none was compared."], "caution": "Some of these results are doubtful; see the notes after them.", "values": {"formation_energy_eV_per_atom": -0.048, "energy_above_hull_meV_per_atom": 85, "cohesive_energy_eV_per_atom": 4.63, "band_gap_eV": 0.0, "states_at_fermi_level_per_eV_per_atom": 0.89, "unenhanced_sommerfeld_coefficient_mJ_per_K2_per_mol_of_atoms": 2.1, "density_g_per_cm3": 11.74, "volume_Å3_per_atom": 14.72, "magnetic_order": "ferromagnetic", "kind_of_order_is_decided_in_this_method": false, "net_moment_μB_per_formula_unit": 0.1, "dimensions_of_bonding": 3, "is_polar": false, "nearest_neighbours_Å": {"Mo–Pd": 2.69, "Rh–Pd": 2.72}, "neighbours": {"Mo": "6 Pd (2 at 2.69 and 4 at 2.73 Å), 4 Rh at 2.75 Å and 2 Mo at 2.75 Å [cuboctahedron]", "Rh": "6 Pd at 2.72 Å, 4 Mo at 2.75 Å and 2 Rh at 2.75 Å [cuboctahedron]", "Pd1": "1 Mo at 2.69 Å, 2 Rh at 2.72 Å and 9 Pd at 2.72 to 2.87 Å [cuboctahedron]", "Pd2": "1 Rh at 2.72 Å, 9 Pd at 2.72 to 2.82 Å and 2 Mo at 2.73 Å [cuboctahedron]"}, "lowest_mixture_of_other_formulas": [{"formula": "MoPd8", "space_group": "I4/mmm", "share_of_atoms": 0.75, "formation_energy_eV_per_atom": -0.092, "structure_is_from": "Alexandria"}, {"formula": "MoRh2", "space_group": "Pnma", "share_of_atoms": 0.25, "formation_energy_eV_per_atom": -0.256, "structure_is_from": "Alexandria"}], "energy_above_that_mixture_meV_per_atom": 85}, "structure": {"cell": {"a": 4.761, "b": 2.75, "c": 6.745, "beta": 90.18}, "sites": [["Mo", "1a", 0, 0, 0], ["Rh", "1e", 0.5, 0.5, 0], ["Pd", "2m", 0.3274, 0, 0.3252], ["Pd", "2n", 0.1667, 0.5, 0.6717]], "relaxed_in": "r²SCAN", "before_relaxation": {"source": "a calculated one from the Alexandria database", "space_group": "P2/m", "cell": {"a": 4.811, "b": 2.77, "c": 6.809, "beta": 90.22}, "sites": [["Mo", "1a", 0, 0, 0], ["Rh", "1e", 0.5, 0.5, 0], ["Pd", "2m", 0.3266, 0, 0.3253], ["Pd", "2n", 0.1673, 0.5, 0.6716]]}}, "notes_on_the_results": {"notes": ["The magnetic order is undecided, since the lowest states are too close to rank with confidence. DFT often gives a metal weak moments that the real one lacks, so this one's may not be real."]}, "run_times": {"relaxation_and_ground_state": ["The learned potential PET-MAD, first guess at the structure, which DFT may not use (6 atoms): 11 s on 4 vCPUs (AMD EPYC).", "r²SCAN single point, 8 runs (6 atoms): from 8 s (96 k-points, spin-polarised) to 32 s (360 k-points, spin-polarised, light settings) on 4 vCPUs, summing to 2.4 min.", "r²SCAN single point, 5 runs (spin-polarised): from 9 s (12 atoms, 200 k-points, light settings) to 17 s (6 atoms, 972 k-points) on 16 vCPUs (AMD EPYC), summing to 64 s.", "r²SCAN relaxation, 3 runs (6 atoms): from 17 s (972 k-points, 4 steps) to 26 s (972 k-points, spin-polarised, 4 steps) on 16 vCPUs (AMD EPYC), summing to 61 s.", "r²SCAN single point with band energies (6 atoms, 972 k-points, bands at 628 k-points, spin-polarised): 20 s on 16 vCPUs (AMD EPYC).", "Together these used 49 vCPU-minutes."]}}